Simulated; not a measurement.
{"formula": "K2TiSi6O15", "space_group": "P-1", "property": "lattice thermal conductivity", "of": {"temperature_K": 300}, "method": {"name": "the phonons' Boltzmann equation by relaxation times, with three-phonon and isotope scattering, and wave-like tunnelling between branches, on forces from r²SCAN", "program": "The DFT code and phono3py 4.13, with our own scripts for the force constants", "known_error": "In our tests near 300 K, some in PBEsol, crystals that were too anharmonic for this method or had imaginary modes came out at 0.3 to 4 times the measured value."}, "notes": ["An element's sites are numbered in the order in which the structure lists them.", "Wavevectors q are in the reciprocal axes of the conventional cell.", "The remaining notes are on the crystal's structure and ground state.", "In a wide-gap oxide of Ti, V, Nb, Ta, Mo or W, the gap in r²SCAN is typically 0 to 15% below the measured edge of absorption, by our tests."], "caution": "Some of these results are doubtful; see the notes after them.", "structure": {"cell": {"a": 6.917, "b": 7.28, "c": 7.494, "alpha": 99.28, "beta": 105.72, "gamma": 112.92}, "sites": [["K", "2i", 0.288, 0.7152, 0.8166], ["Ti", "1a", 0, 0, 0], ["Si", "2i", 0.1482, 0.8334, 0.3711], ["Si", "2i", 0.3049, 0.1899, 0.7444], ["Si", "2i", 0.3128, 0.495, 0.3124], ["O", "1h", 0.5, 0.5, 0.5], ["O", "2i", 0.116, 0.2613, 0.6453], ["O", "2i", 0.1152, 0.2685, 0.1906], ["O", "2i", 0.1724, 0.9116, 0.1888], ["O", "2i", 0.2053, 0.6394, 0.3917], ["O", "2i", 0.2644, 0.105, 0.9211], ["O", "2i", 0.3036, 0.0124, 0.5803], ["O", "2i", 0.448, 0.6067, 0.1798]], "relaxed_in": "r²SCAN", "starting_structure": "a measured one from the Crystallography Open Database"}, "values": {"conductivity_W_per_m_K": null}, "ground_state": {"method": "r²SCAN", "program": "dft", "energy_above_hull_meV_per_atom": 0, "magnetic_order": "none"}, "notes_on_the_results": {"notes": ["The conductivity isn't settled, since the fitted force constants give imaginary phonons, among them one of 17i cm⁻¹ at q = (1/6, −7/12, 1/12) (in the Brillouin zone of P-1), with 69% of its kinetic energy on O (16% on O3 and 15% on O1), 15% on K and 11% on Si, which may be the fit's error or a real instability.", "With the imaginary modes simply left out, phono3py gives 2.3 W/(m K) at 300 K, as a mean over directions, with principal values from 2.0 to 2.7. That is by relaxation times and tunnelling, and without four-phonon scattering. It may be far off, and counts as no value. In our test in DFT, five real crystals with modes of up to 110i cm⁻¹ came out at 0.3 to 1.9 times their measured conductivities.", "Its harmonic spectrum, by frozen waves, leaves it unsettled whether any mode is imaginary. The lowest came out at 16i cm⁻¹ at q = (1/8, 3/8, 1/8)."]}, "run_times": {"this_property": ["Drawing of randomly displaced supercells: 5 s on 4 vCPUs (AMD EPYC).", "r²SCAN single point, 144 runs: from 6 s (72 atoms, 4 k-points) to 22 s (120 atoms, 2×2×2 k-mesh) on 16 vCPUs (AMD EPYC), summing to 27 min.", "r²SCAN single point, 2 runs (72 atoms, 2 k-points): 15 s each on 4 vCPUs (AMD EPYC).", "r²SCAN DFPT permittivity and Born charges with their ground state (24 atoms, 36 k-points, further k-points of its own for the field's response): 20 s on 16 vCPUs (AMD EPYC).", "phono3py, harmonic phonons, after a fit of force constants to given forces (24 atoms, 245 q-points): 20 min on 16 vCPUs (AMD EPYC).", "phono3py, phonon Boltzmann transport by relaxation times with three-phonon scattering, after a fit of force constants to given forces (24 atoms, 245 q-points): 18 min on 16 vCPUs (AMD EPYC).", "Together these used 18 vCPU-hours."]}}